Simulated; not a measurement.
{"formula": "Cu4Zn3Ga", "space_group": "P4/mmm", "property": "electric field gradients and quadrupole couplings", "method": {"name": "r²SCAN", "program": "dft", "known_error": "In our tests on 74 crystals, 83 quadrupole couplings of various elements lay typically 10% from the measured ones, and within 25% four times in five, though small ones can be far off."}, "notes": ["The gradients are for atoms at rest. Vzz is the tensor's principal value of largest size. A coupling is the size of eQVzz/h, for the isotope's tabulated quadrupole moment Q (Stone, IAEA, INDC(NDS)-0833, 2021). A site's number counts its element's sites in the structure's order."], "caution": "Some of these results are doubtful; see the notes after them.", "structure": {"cell": {"a": 4.151, "c": 5.842}, "sites": [["Cu", "4i", 0, 0.5, 0.2495], ["Zn", "1a", 0, 0, 0], ["Zn", "1b", 0, 0, 0.5], ["Zn", "1c", 0.5, 0.5, 0], ["Ga", "1d", 0.5, 0.5, 0.5]], "relaxed_in": "r²SCAN", "starting_structure": "a calculated one from the Alexandria database"}, "values": {"sites": {"Cu": {"Vzz_1e21_V_per_m2": 0.55, "asymmetry": 0.57, "Vzz_axis": "at right angles to c", "isotope": "63Cu", "quadrupole_coupling_size_MHz": 2.91, "highest_NQR_line_MHz": 1.53}, "Zn1": {"Vzz_1e21_V_per_m2": -0.17, "asymmetry": 0.0, "isotope": "67Zn", "quadrupole_coupling_size_MHz": 0.502, "highest_NQR_line_MHz": 0.151}, "Zn2": {"Vzz_1e21_V_per_m2": -1.18, "asymmetry": 0.0, "isotope": "67Zn", "quadrupole_coupling_size_MHz": 3.49, "highest_NQR_line_MHz": 1.05}, "Zn3": {"Vzz_1e21_V_per_m2": 0.99, "asymmetry": 0.0, "isotope": "67Zn", "quadrupole_coupling_size_MHz": 2.92, "highest_NQR_line_MHz": 0.877}, "Ga": {"Vzz_1e21_V_per_m2": 0.12, "asymmetry": 0.0, "isotope": "69Ga", "quadrupole_coupling_size_MHz": 0.486, "highest_NQR_line_MHz": 0.243}}}, "ground_state": {"method": "r²SCAN", "program": "dft", "energy_above_hull_meV_per_atom": 20, "magnetic_order": "none"}, "notes_on_the_results": {"notes": ["At Cu, a coarser mesh of k-points changes the gradient by 7%.", "By Löwdin's projections, Cu's d orbitals hold 9.79 electrons, and dxy + dx²−y² − (dxz + dyz)/2 − dz² is +0.02, with z along the axis of Vzz. These counts move charge from anions to cations, so they compare only between sites with like neighbours, and to about 0.03 electron. A positive imbalance makes Vzz more positive, but uneven p orbitals, which aren't counted, often outweigh it.", "At Zn1, Zn2, Zn3 and Ga, a coarser mesh of k-points may change the gradient by up to a quarter, or by 0.04 × 10²¹ V/m² where it is small.", "The remaining notes are on the crystal's structure and ground state.", "The crystal's relaxation began in space group Pmma with 16 atoms in the primitive cell, and ended within 0.03 Å of the higher symmetry of space group P4/mmm."]}, "run_times": {"this_property": ["r²SCAN single point with electric field gradients (8 atoms, 3,920 k-points): 14 s on 16 vCPUs (AMD EPYC).", "r²SCAN single point with electric field gradients (8 atoms, 1,792 k-points): 43 s on 4 vCPUs (Intel Xeon).", "r²SCAN single point (8 atoms, 864 k-points): 33 s on 4 vCPUs (Intel Xeon).", "Together these used 8.8 vCPU-minutes."]}}